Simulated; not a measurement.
{"formula": "Al4SbAs3", "space_group": "P-43m", "property": "point defect", "of": {"defect": "interstitial H"}, "method": {"name": "HSE06 supercell at one k-point, with the atoms held where r²SCAN+rVV10 left them after a search in PBEsol, and corrected for its size", "program": "VASP 6.6.1, with our DFT code for the band gap and the permittivities, and pydefect 0.10.1 for the correction", "known_error": "Hydrogen's levels were 0.09 eV from measured ones on average in eight semiconductors."}, "notes": ["Charges from +1 to −1 were calculated, in a supercell of 48 atoms whose images lie 10.0 Å apart. There, at one mean-value k-point, away from Γ, VASP relaxed eleven defect structures with PBEsol, and then, with r²SCAN+rVV10, the best at each charge that the defect held. A relaxation stops, often at its first step in the second functional, once it is predicted to gain under 4 meV more in the first or 8 meV in the second, and that gain is counted. One that runs out of steps may have up to 50 meV left. The size correction (after Kumagai and Oba) uses a static permittivity of 10.7.", "Only its likeliest places were calculated, so a lower one may have been missed. Only the nearest neighbours are listed, so longer bonds may be left out.", "The remaining notes are on the crystal's structure and ground state.", "Without spin–orbit coupling, a narrow gap in r²SCAN+rVV10 of a compound of Sb, Te, Hg or Tl can be too wide as well as too narrow.", "With spin–orbit coupling a gap in r²SCAN+rVV10 is usually too narrow, so it needn't be nearer the real one than the gap without."], "values": {"host_band_gap_eV": 1.36, "stable_charges": [1, -1], "transition_levels": [{"charges": "+1/-1", "above_valence_band_eV": 0.73, "below_conduction_band_eV": 0.63}]}, "structure": {"cell": {"a": 5.79}, "sites": [["Al", "4e", 0.2591, 0.2591, 0.2591], ["Sb", "1a", 0, 0, 0], ["As", "3c", 0, 0.5, 0.5]], "relaxed_in": "r²SCAN+rVV10", "starting_structure": "an ordered model of a disordered alloy, made by putting other elements into a structure from the Materials Project or the Crystallography Open Database and relaxing it with the learned potential PET-OMat"}, "ground_state": {"method": "r²SCAN+rVV10", "program": "our DFT code", "energy_above_hull_meV_per_atom": 30, "magnetic_order": "none"}, "repeats": [{"of": "the study of a defect in HSE06", "report": ["Our DFT code repeated one HSE06 run for each charge that counts, on the structure that was picked from VASP's runs, with its own PAW files. Counting from the valence-band top, it has (+1/−1) at 0.69 eV (0.73 eV). VASP's values are in brackets. The gap, the step from the supercell's k-point to the true valence-band top and the permittivity weren't repeated. Our DFT code's orbitals weren't examined, so VASP's runs decide which states count."], "run_times": {"this_calculation": ["Our DFT code, HSE06 single point, 4 runs (1 k-point): from 37 s (48 atoms) to 78 s (49 atoms, spin-polarised) on 16 vCPUs (AMD EPYC), summing to 3.2 min.", "pydefect, finite-size charge corrections, 2 runs: 2 s each on 4 vCPUs (Intel Xeon).", "Our DFT code, r²SCAN+rVV10 single point with band energies (8 atoms, 5×5×5 k-mesh, bands at 26 k-points): 10 s on 4 vCPUs (AMD EPYC).", "Together these used 52 vCPU-minutes."]}}], "notes_on_the_results": {"notes": ["VASP then ran HSE06 on three of the defect's structures and on the perfect cell, with the atoms held. Those are the states that were stable in r²SCAN or might become so, and the hybrid hasn't tested any other charge. The valence-band top is the perfect cell's highest level, moved by r²SCAN's step from its k-point to the true top, and the gap of 1.4 eV is HSE06's by our DFT code. These values leave out spin–orbit coupling, which narrows the ground state's gap by 0.14 eV.", "As the Fermi level rises through the gap, the defect's charge goes from +1 to −1. (+1/−1) lies 0.73 eV above the valence-band top and 0.63 eV below the conduction-band bottom. It takes more than one electron at once (negative U), and there the charge 0 lies 0.60 eV higher.", "Counting from the valence-band top, the study from r²SCAN+rVV10's energies, in the same gap, has (+1/−1) at 0.63 eV.", "At a charge of +1, it has 1 As at 1.54 Å. At a charge of −1, it has 2 Al at 1.87 to 2.14 Å."]}, "run_times": {"this_property": ["Our DFT code, r²SCAN single point, 2 runs (8 atoms): 7 s (54 k-points) and 8 s (256 k-points) on 4 vCPUs (AMD EPYC).", "Our DFT code, r²SCAN single point with band energies, 3 runs (8 atoms): from 5 s (54 k-points, bands at 2 k-points) to 8 s (54 k-points, bands at 19 k-points) on 4 vCPUs (AMD EPYC), summing to 19 s.", "Our DFT code, HSE06 single point with band energies (8 atoms, 5×5×5 k-mesh, bands at 1 k-point): 29 s on 16 vCPUs (AMD EPYC).", "Our DFT code, r²SCAN DFPT Γ-point phonons, permittivity and Born charges with their ground state (8 atoms, 108 k-points, 500-point k-mesh for the density and further k-points of its own for the field's response): 20 s on 16 vCPUs (AMD EPYC).", "pydefect, finite-size charge corrections, 13 runs: 2 s each on 4 vCPUs (Intel Xeon), summing to 26 s.", "Its runs, timed or not, include those on the perfect crystal, and the semilocal search for the defect's structures."]}}